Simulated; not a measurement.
{"formula": "K3SbS4", "space_group": "Cmc2_1", "property": "a calculation that gave no result", "of": "the optical frequencies, with the atoms that move in each", "method": {"name": "lattice dynamics at Γ, starting from the crystal as relaxed in r²SCAN-L", "program": "VASP 6.6.1", "in_general": "The harmonic frequencies at the zone centre of the primitive cell are calculated in the ground state's own method and magnetic order, for a metal or an insulator. They leave out the longitudinal shift, anharmonicity and the rest of the zone, so they can't show that a crystal is stable. Against 15 or more crystals' measurements, r²SCAN's and HSE06's highest frequency was typically 2 or 3% off, more if soft. Our DFT code gives the force constants, or VASP the forces on displaced atoms, from which our own scripts take them. The scripts impose the crystal's symmetry and the acoustic sum rule, and find the modes."}, "notes": ["Its times may leave out other runs that it had begun."], "structure": {"cell": {"a": 10.619, "b": 11.341, "c": 7.68}, "sites": [["K", "4a", 0, 0.1986, 0], ["K", "8b", 0.2212, 0.4655, 0.0098], ["Sb", "4a", 0, 0.2574, 0.5012], ["S", "4a", 0, 0.0724, 0.3606], ["S", "4a", 0, 0.4098, 0.2928], ["S", "8b", 0.1804, 0.2739, 0.6768]], "relaxed_in": "r²SCAN-L", "starting_structure": "a measured one from the Crystallography Open Database"}, "notes_on_the_results": {"notes": ["The electrons did not reach self-consistency in VASP."]}, "run_times": {"this_calculation": ["VASP, r²SCAN-L forces in one displaced cell for Γ phonons, 5 runs (16 atoms, 32 k-points): 6.3 to 12 min each on 16 vCPUs (AMD EPYC), summing to 46 min.", "VASP, r²SCAN-L forces in one displaced cell for Γ phonons, with its SCF unconverged (16 atoms, 32 k-points): 13 min on 16 vCPUs (Intel Xeon).", "Together these used 16 vCPU-hours."]}}